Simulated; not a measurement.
{"formula": "Sr2ScZrO6", "space_group": "P2_1/c", "property": "orbital make-up of the electronic states", "method": {"name": "r²SCAN, with Löwdin's projections of the states", "program": "our DFT code", "known_error": "In our tests on 61 crystals, our DFT code and VASP agreed within 0.05 eV on a centre and 1 point on a share nine times in ten, but another choice of orbitals often changes a share by 10 to 60% of itself, and typically moves a centre by 0.1 eV, or by 0.3 for an early metal's d and 0.7 for a metal's p."}, "notes": ["Our DFT code projects the states on free atoms' orbitals, made orthogonal by Löwdin's method, and our own script averages over energy, so counts and shares are approximate.", "A shell's centre is the mean energy of the middle 80% of its filled states, over all its element's atoms, and its marks are the means around their 10% and 90% points. Its count includes its share of the bonds, so a formally empty shell has one too.", "What a shell has below the lowest energy that is counted, as in the 2s bands of N, O and F, is left out, so its count can be short.", "Energies are from the Fermi level, and states are counted down to −12 eV. A shell may have gaps between its marks, so its centre is a mean and needn't be a level. Weight in a distant band can pull a mark far out, and the centre too.", "Densities of states are of both spins, and are converged to about 5%, except beside narrow peaks and in dips. Those at the Fermi level are averaged over about 0.1 eV, so beside a steep edge they take in its tail.", "The rest of the states lies in shells that aren't named, such as most elements' outer s, or in no orbital, as between the atoms. Most metals' empty p shells aren't projected on, so their neighbours' counts and shares take in part of that weight.", "The empty d shell of Sr is projected on for the shares, and not for the counts.", "The d shells of Sr and Sc are wide enough to take in part of the neighbours' states, so their weight in the filled states and at the Fermi level can be too high.", "The remaining notes are on the crystal's structure and ground state.", "r²SCAN can give a metal moments that are too large, or that the real one lacks, and can choose the wrong order."], "caution": "The crystal's structure or ground state is in some doubt; see the notes after the results.", "structure": {"cell": {"a": 5.78, "b": 5.831, "c": 10.018, "beta": 125.13}, "sites": [["Sr", "4e", 0.2423, 0.0311, 0.7494], ["Sc", "2a", 0, 0, 0], ["Zr", "2d", 0.5, 0, 0.5], ["O", "4e", 0.1799, 0.2166, 0.4635], ["O", "4e", 0.2468, 0.7181, 0.4625], ["O", "4e", 0.3208, 0.018, 0.2504]], "relaxed_in": "r²SCAN", "starting_structure": "a calculated one from the Alexandria database"}, "values": {"filled_shells": {"Sc 3d": {"electrons_per_atom": 1.2, "centre_eV": -2.14, "lower_mark_eV": -3.1, "upper_mark_eV": -1.0}, "Zr 4d": {"electrons_per_atom": 1.8, "centre_eV": -2.59, "lower_mark_eV": -3.2, "upper_mark_eV": -1.5}, "O 2p": {"electrons_per_atom": 5.0, "centre_eV": -1.53, "lower_mark_eV": -2.9, "upper_mark_eV": -0.3}}, "states_at_the_fermi_level_per_eV_per_atom": 0.62, "mean_states_per_eV_per_atom_in_ranges_from_the_fermi_level": {"−1.5 to 0 eV": 1.05, "−0.3 to 0 eV": 0.78, "0 to 0.3 eV": 0.33, "0 to 1.5 eV": 0.066}, "shares_at_the_fermi_level_percent": {"O 2p": 95, "Sr 4d": 2, "the rest": 2}, "states_at_the_fermi_level_per_eV_per_atom_of_its_element": {"Sr 4d": 0.071, "Sc 3d": 0.024, "Zr 4d": 0.02, "O 2p": 0.98}}, "ground_state": {"method": "r²SCAN", "program": "our DFT code", "energy_above_hull_meV_per_atom": 83, "magnetic_order": "ferromagnetic"}, "notes_on_the_results": {"notes": ["Within 1.5 eV of the Fermi level the density of states, per eV and atom and averaged over about 0.1 eV, is highest (1.51) at −0.45 eV. Within 1.5 eV of the Fermi level it is lowest (0.000) at the upper end of that range.", "The remaining notes are on the crystal's structure and ground state.", "The crystal's carriers and moments are those of holes in its anions' p bands. A functional without exact exchange spreads such holes too far, and so can a hybrid on the same symmetric structure. A real crystal would probably trap them, on single anions or in bonds between two, and not be a magnetic metal."]}, "run_times": {"this_property": ["Our DFT code, r²SCAN single point with density of states, 2 runs (20 atoms, 180 k-points, 1,056-point k-mesh for the density of states, spin-polarised): 2.5 to 2.6 min each on 16 vCPUs (AMD EPYC).", "Of these, the runs added for the analysis of the shells (methods run: r²SCAN) used 42 vCPU-minutes.", "Of these, the runs added for the analysis of the Fermi level (methods run: r²SCAN) used 40 vCPU-minutes.", "A calculation may also rest on runs that weren't added for it."]}}